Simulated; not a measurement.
{"fragment": "SiH2(CH3)2", "formula": "SiC2H8", "face": "Ir(111)", "about": "Part of a network of reactions for the thermal atomic layer deposition of Ir on itself. The slab was cut from the crystal at rev-vdW-DF2's lattice (a = 3.859 Å), and is 11.1 Å thick, with its lowest 67% of atoms held. In rev-vdW-DF2's tests of this slab with Cl, CO and an adatom, a finer k-mesh than the energies' moved an energy of adsorption by up to 0.02 eV (1.0%), a wider cell (where the site was the same) by 0.05 eV (2.3%), and more held layers by 0.06 eV (2.9%), where the percentages are of those energies' mean size.", "method": "Plane-wave PAW DFT. rev-vdW-DF2 made the structures and vibrations, from starts that learned potentials proposed, and r²SCAN+rVV10, optB88-vdW and RPBE are single points on those structures. optB88-vdW is close kin to rev-vdW-DF2, so their agreement shows little, and RPBE has no dispersion, so it binds large fragments too weakly. A star marks what is adsorbed. Each fragment is alone in its cell on a clean face, where a film that grows is crowded and rough. Energies are electronic, with no zero-point energy unless they say so. The slab is Ir96, with its lowest 64 atoms held, in a cell of 1.03 nm² by 30 Å, with a dipole correction. Its k-mesh is 2×2 shifted for structures and 3×3 shifted for energies, which are extrapolated from a Gaussian smearing of 0.2 eV. Each energy had a search for lower electronic states. rev-vdW-DF2's also tested for a magnet, and the other methods have spin only where it found one. Free molecules and solids were relaxed in rev-vdW-DF2 too, in cells and meshes of their own, and each method has one cutoff for them and the slab. Atoms count as bonded within 1.22 times the sum of their covalent radii plus 0.1 Å, and hollows of different stacking aren't told apart. Wavenumbers are with the slab held still, so by the reduced mass the stretch of a bond to one of its atoms is too low, by up to about half where that atom is much the lighter.", "search": "The learned potential PET-MAD relaxed 112 starts, which were made by bringing the free molecule down onto the face, so a form that lies behind a barrier isn't among them. It then tried 64 changes to the lowest. Another learned potential relaxed 144 more starts. DFT relaxed 5 of the proposed structures.", "known_errors": ["Against 9 binding energies of H, O and small molecules on Ru, Rh and Ir, derived from measurements, the mean absolute error was 0.33 eV (29% of the mean size) in rev-vdW-DF2, 0.49 (43%) in r²SCAN+rVV10, 0.33 (29%) in optB88-vdW and 0.29 (25%) in RPBE. In rev-vdW-DF2, all of them were too strong. RPBE's error is mostly that of NH₃ and two alkanes, which it binds too weakly or not at all. In rev-vdW-DF2, 7 differences between them of over 0.2 eV (0.61 on average) were 25% off, and 100% had the right sign. So rev-vdW-DF2 missed our pass mark (0.2 eV and 25%, with differences under 50% off and 85% right in sign). Trends between faces are barely tested. No measured case had a halogen, a precursor or a large ligand, or was on Mo or a compound.", "A random 75 early fragments were searched again, about three times as hard and from another seed. In rev-vdW-DF2 that found a state over 0.1 eV lower (3% of a mean formation energy) in 6 of them, by at most 0.8 eV. The larger ones among them had had about 50 to 65 starts on PET-MAD, where later ones have 112."], "first_starts_that_became_something_else_on_PET-MAD": {"SiH(CH3)2* + H*": 44, "Si(CH3)2* + 2 H*": 39}, "outcome": "No minimum was found in which it stays whole. In rev-vdW-DF2 the lowest of its starts relaxed to SiH(CH3)2* + H*.", "run_times": ["a search for a fragment's poses with the learned potential PET-MAD (107 atoms): 835 s on 16 vCPUs (Intel Xeon).", "relaxations with a learned potential, and not DFT (107 atoms): 27 s on one shared H100.", "rev-vdW-DF2 relaxation of a slab, 6 runs (96 to 107 atoms): 58 to 1,002 s each on 16 vCPUs (AMD EPYC, Intel Xeon).", "rev-vdW-DF2 single point on a slab, with a search for lower electronic states, 2 runs (96 atoms): 37 to 456 s each on 16 vCPUs (AMD EPYC).", "r²SCAN+rVV10 single point on a slab, with a search for lower electronic states (96 atoms): 276 s on 16 vCPUs (AMD EPYC).", "optB88-vdW single point on a slab, with a search for lower electronic states (96 atoms): 70 s on 16 vCPUs (AMD EPYC).", "RPBE single point on a slab, with a search for lower electronic states (96 atoms): 52 s on 16 vCPUs (AMD EPYC)."]}